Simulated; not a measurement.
{"formula": "Ba3Ga2TiO8", "space_group": "P-3m1", "property": "relaxed structure and formation energy", "method": {"name": "r²SCAN", "program": "dft", "known_error": "On oxides and halides in our tests, it missed measured formation enthalpies by 0.07 eV per atom and volumes by 1% on average. Its competing phases and elements may have used any of our builds. Put on one zero, their energies agreed within 0.13 meV per atom in nine of ten, but about one magnetic run in fifty ended in another state."}, "notes": ["A learned potential took the relaxation's first steps, and DFT finished it. No distortion of lower symmetry was looked for, except any that an order of spins or orbitals brings, so the crystal may be unstable against one.", "The hull is built from a list of measured and predicted phases of these elements, in the same method. Most of those were relaxed by a learned potential and then loosely by DFT, which in a few left the potential's cell as it was.", "In our tests the cohesive energies of 22 transition metals missed by 0.4 eV per atom on average, and a compound carries its elements' errors in proportion.", "A label such as Ba1 counts that element's sites, in the structure's order.", "The formation energy is relative to bcc Ba, α-Ga, ω-Ti (lower in r²SCAN than its usual form) and O₂ molecules.", "Our list of phases has no other structure of this formula, so none was compared.", "In a wide-gap oxide of Ti, V, Nb, Ta, Mo or W, the gap in r²SCAN is typically 0 to 15% below the measured edge of absorption, by our tests."], "values": {"formation_energy_eV_per_atom": -2.808, "energy_above_hull_meV_per_atom": 67, "cohesive_energy_eV_per_atom": 5.61, "band_gap_eV": 3.09, "gap_is_direct": false, "least_direct_gap_eV": 3.23, "density_g_per_cm3": 5.82, "volume_Å3_per_atom": 14.83, "magnetic_order": "none", "dimensions_of_bonding": 3, "is_polar": false, "nearest_neighbours_Å": {"Ga–O": 1.76, "Ti–O": 1.98, "Ba–O": 2.43}, "neighbours": {"Ba1": "12 O (6 at 2.98 and 6 at 3.29 Å)", "Ba2": "10 O (1 at 2.43, 6 at 2.85 and 3 at 2.93 Å)", "Ga": "4 O (1 at 1.76 and 3 at 1.88 Å) [GaO₄ tetrahedron, angles 103 to 116°]", "Ti": "6 O at 1.98 Å [TiO₆ octahedron]", "O1": "1 Ga at 1.76 Å and 4 Ba (1 at 2.43 and 3 at 3.29 Å)", "O2": "1 Ga at 1.88 Å, 1 Ti at 1.98 Å (Ga–O–Ti 169°) and 4 Ba (2 at 2.85, 1 at 2.93 and 1 at 2.98 Å)"}, "shortest_distances_of_other_pairs_Å": {"Ba–Ga": 3.2, "Ba–Ti": 3.5, "Ga–Ti": 3.84}, "lowest_mixture_of_other_formulas": [{"formula": "Ba3Ga4O9", "space_group": "P-1", "share_of_atoms": 0.571, "formation_energy_eV_per_atom": -2.528, "structure_is_from": "the Materials Project"}, {"formula": "Ba2TiO4", "space_group": "P2_1/c", "share_of_atoms": 0.25, "formation_energy_eV_per_atom": -3.286, "structure_is_from": "the Materials Project"}, {"formula": "BaTiO3", "space_group": "R3m", "share_of_atoms": 0.179, "formation_energy_eV_per_atom": -3.408, "structure_is_from": "the Materials Project"}], "energy_above_that_mixture_meV_per_atom": 67}, "structure": {"cell": {"a": 5.697, "c": 7.387}, "sites": [["Ba", "1a", 0, 0, 0], ["Ba", "2d", "1/3", "2/3", 0.3363], ["Ga", "2d", "1/3", "2/3", 0.7691], ["Ti", "1b", 0, 0, 0.5], ["O", "2d", "1/3", "2/3", 0.0077], ["O", "6i", 0.1614, 0.8386, 0.6594]], "relaxed_in": "r²SCAN", "before_relaxation": {"source": "a calculated one from the Alexandria database", "space_group": "P-3m1", "cell": {"a": 5.766, "c": 7.481}, "sites": [["Ba", "1a", 0, 0, 0], ["Ba", "2d", "1/3", "2/3", 0.3369], ["Ga", "2d", "1/3", "2/3", 0.7692], ["Ti", "1b", 0, 0, 0.5], ["O", "2d", "1/3", "2/3", 0.0068], ["O", "6i", 0.1612, 0.8388, 0.6589]]}}, "notes_on_the_results": {"notes": ["Through its 12 O, Ba1 shares faces with 6 Ba and 2 Ti, edges with 6 Ba and 6 Ga, and corners with 6 Ba. Through its 10 O, Ba2 shares faces with 6 Ba, 1 Ga and 3 Ti, edges with 3 Ga, and corners with 9 Ba and 1 Ga. Through its 4 O, Ga shares a face with 1 Ba, edges with 6 Ba, and corners with 1 Ba and 3 Ti. Through its 6 O, Ti shares faces with 8 Ba, and corners with 6 Ga.", "No moments survive from a start with parallel spins.", "The band gap is indirect, from K to M. The least direct gap lies at a point near k = (0.42, 0.17, 0). Here k is in the reciprocal axes of the conventional cell."]}, "run_times": {"relaxation_and_ground_state": ["The learned potential PET-MAD, first guess at the structure, which DFT may not use (14 atoms): 15 s on 4 vCPUs (AMD EPYC).", "r²SCAN single point, 2 runs (14 atoms): 13 s (48 k-points, spin-polarised) and 13 s (240 k-points) on 4 vCPUs (AMD EPYC).", "r²SCAN relaxation (14 atoms, 48 k-points, 4 steps): 13 s on 4 vCPUs (AMD EPYC).", "r²SCAN single point with band energies, 2 runs (14 atoms, 48 k-points): 13 s (bands at 39 k-points) and 14 s (bands at 41 k-points) on 4 vCPUs (AMD EPYC).", "Together these used 5.4 vCPU-minutes."]}}